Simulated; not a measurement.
{"formula": "NaHoGeO4", "space_group": "Pnma", "property": "orbital make-up of the electronic states", "method": {"name": "r²SCAN, with Löwdin's projections of the states", "program": "our DFT code", "known_error": "In our tests on 61 crystals, our DFT code and VASP agreed within 0.05 eV on a centre and 1 point on a share nine times in ten, but another choice of orbitals often changes a share by 10 to 60% of itself, and typically moves a centre by 0.1 eV, or by 0.3 for an early metal's d and 0.7 for a metal's p."}, "notes": ["Our DFT code projects the states on free atoms' orbitals, made orthogonal by Löwdin's method, and our own script averages over energy, so counts and shares are approximate.", "A shell's centre is the mean energy of the middle 80% of its filled states, over all its element's atoms, and its marks are the means around their 10% and 90% points. Its count includes its share of the bonds, so a formally empty shell has one too.", "What a shell has below the lowest energy that is counted, as in the 2s bands of N, O and F, is left out, so its count can be short.", "Energies are from the valence-band top, and states are counted down to −12 eV, or −17 for Ge 4s. A shell may have gaps between its marks, so its centre is a mean and needn't be a level. Weight in a distant band can pull a mark far out, and the centre too.", "The shares of the highest filled and the lowest empty state are means over any states that are degenerate with them. Those within 0.3 eV can differ, since a flatter band nearby can outweigh that state.", "The d shell of Ho is wide enough to take in part of the neighbours' states, so its weight in the filled states can be too high.", "The remaining notes are on the crystal's structure and ground state.", "Ho is calculated as trivalent, with its 4f electrons held in the core, so their moment and levels are left out. Its PAW file is pslibrary's, regenerated with an added f projector that was set by agreement with VASP.", "The gap in r²SCAN is usually too narrow, but the 4f levels that are left out, above all Pr's and Tb's, can really lie inside a wide gap, and make the real one narrower still."], "caution": "Some of these results are doubtful; see the notes after them.", "values": {"filled_shells": {"Ho 5d": {"electrons_per_atom": 1.2, "centre_eV": -2.28, "lower_mark_eV": -4.4, "upper_mark_eV": -0.8}, "Ge 4s": {"electrons_per_atom": 0.5, "centre_eV": -6.11, "lower_mark_eV": -6.5, "upper_mark_eV": -5.7}, "Ge 4p": {"electrons_per_atom": 1.0, "centre_eV": -3.32, "lower_mark_eV": -3.8, "upper_mark_eV": -2.2}, "O 2p": {"electrons_per_atom": 5.0, "centre_eV": -1.63, "lower_mark_eV": -4.1, "upper_mark_eV": -0.4}}, "shares_within_0.3_eV_of_the_valence_band_top_percent": {"O 2p": 97, "Ho 5d": 1, "the rest": 2}, "shares_within_0.3_eV_of_the_conduction_band_bottom_percent": {"Ge 4s": 10, "O 2p": 10, "Ho 5d": 4, "Ge 4p": 1, "the rest": 76}, "shares_of_the_highest_filled_state_percent": {"O 2p": 99, "the rest": 1}, "shares_of_the_lowest_empty_state_percent": {"Ge 4s": 9, "O 2p": 7, "Ho 5d": 3, "Ge 4p": 1, "the rest": 79}}, "structure": {"cell": {"a": 11.363, "b": 6.406, "c": 5.252}, "sites": [["Na", "4a", 0, 0, 0], ["Ho", "4c", 0.2229, 0.25, 0.4959], ["Ge", "4c", 0.403, 0.25, 0.0552], ["O", "4c", 0.046, 0.25, 0.3247], ["O", "4c", 0.3897, 0.25, 0.7276], ["O", "8d", 0.1738, 0.5416, 0.7089]], "relaxed_in": "r²SCAN", "starting_structure": "a measured one from the Crystallography Open Database"}, "ground_state": {"method": "r²SCAN", "program": "our DFT code", "energy_above_hull_meV_per_atom": 0, "magnetic_order_without_4f_moments": "none"}, "notes_on_the_results": {"notes": ["The rest of the states lies in shells that aren't named, such as most elements' outer s, or in no orbital, as between the atoms. At the conduction-band bottom it is so large that the named shells are a poor description. Most metals' empty p shells aren't projected on, so their neighbours' counts and shares take in part of that weight."]}, "run_times": {"this_property": ["Our DFT code, r²SCAN single point with density of states (28 atoms, 60 k-points, 495-point k-mesh for the density of states): 51 s on 16 vCPUs (AMD EPYC)."]}}